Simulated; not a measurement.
{"formula": "Ag4Au5", "space_group": "I4/mmm", "property": "relaxed structure and formation energy", "method": {"name": "r²SCAN", "program": "dft", "known_error": "On alloys and other crystals with few anions or none in our tests, it missed measured formation enthalpies by 0.05 eV per atom and volumes by 1.5% on average. Its competing phases and elements may have used any of our builds. Put on one zero, their energies agreed within 0.13 meV per atom in nine of ten, but about one magnetic run in fifty ended in another state."}, "notes": ["A learned potential took the relaxation's first steps, and DFT finished it. No distortion of lower symmetry was looked for, except any that an order of spins or orbitals brings, so the crystal may be unstable against one.", "The values with spin–orbit coupling rest on a further run, with no atom moved. All the others leave it out.", "The hull is built from a list of measured and predicted phases of these elements, in the same method. Most of those were relaxed by a learned potential and then loosely by DFT, which in a few left the potential's cell as it was.", "In our tests the cohesive energies of 22 transition metals missed by 0.4 eV per atom on average, and a compound carries its elements' errors in proportion.", "The states at the Fermi level are averaged over about 0.1 eV.", "A label such as Au1 counts that element's sites, in the structure's order.", "The formation energy is relative to fcc Ag and fcc Au."], "structure": {"cell": {"a": 10.099, "c": 3.092}, "sites": [["Ag", "8i", 0.3349, 0, 0], ["Au", "2a", 0, 0, 0], ["Au", "8h", 0.3324, 0.3324, 0]], "relaxed_in": "r²SCAN", "before_relaxation": {"source": "a calculated one from the Alexandria database", "space_group": "I4/mmm", "cell": {"a": 10.485, "c": 2.963}, "sites": [["Ag", "8i", 0.3347, 0, 0], ["Au", "2a", 0, 0, 0], ["Au", "8h", 0.3324, 0.3324, 0]]}}, "values": {"formation_energy_eV_per_atom": -0.019, "energy_above_hull_meV_per_atom": 56, "cohesive_energy_eV_per_atom": 3.2, "band_gap_eV": 0.0, "states_at_fermi_level_per_eV_per_atom": 0.28, "unenhanced_sommerfeld_coefficient_mJ_per_K2_per_mol_of_atoms": 0.67, "density_g_per_cm3": 14.92, "volume_Å3_per_atom": 17.52, "magnetic_order": "none", "formation_energy_with_spin_orbit_eV_per_atom": -0.016, "band_gap_with_spin_orbit_eV": 0.0, "states_at_fermi_level_with_spin_orbit_per_eV_per_atom": 0.3, "dimensions_of_bonding": 3, "is_polar": false, "nearest_neighbours_Å": {"Ag–Ag": 2.82, "Au–Au": 2.82}, "neighbours": {"Ag": "6 Ag (4 at 2.82 and 2 at 3.09 Å) and 4 Au at 2.85 Å", "Au1": "10 Au (8 at 2.85 and 2 at 3.09 Å)", "Au2": "6 Au (2 at 2.82, 2 at 2.85 and 2 at 3.09 Å) and 4 Ag at 2.85 Å"}, "lowest_mixture_of_other_formulas": [{"formula": "Ag2Au3", "space_group": "P4/m", "share_of_atoms": 0.556, "formation_energy_eV_per_atom": -0.071, "structure_is_from": "OQMD"}, {"formula": "AgAu", "space_group": "P4/mmm", "share_of_atoms": 0.444, "formation_energy_eV_per_atom": -0.079, "structure_is_by_analogy": true}], "energy_above_that_mixture_meV_per_atom": 56}, "notes_on_the_results": {"notes": ["Another structure of this formula, one from Alexandria in space group I4/mmm too, with much the same sites, lies 45 meV per atom below the crystal. That structure has a formation energy of −0.063 eV per atom and 17.4 Å³ per atom, and is listed with 9 atoms in its primitive cell. On its own mesh of k-points, that structure's gap is zero in r²SCAN.", "No lower state came from starting with parallel spins."]}, "run_times": {"relaxation_and_ground_state": ["The learned potential PET-MAD, first guess at the structure, which DFT may not use (9 atoms): 17 s on 4 vCPUs (AMD EPYC).", "r²SCAN single point, 5 runs (9 atoms): from 11 s (192 k-points, light settings) to 24 s (192 k-points, spin-polarised, light settings) on 4 vCPUs (Intel Xeon), summing to 81 s.", "r²SCAN relaxation (9 atoms, 375 k-points, 10 steps): 25 s on 16 vCPUs (Intel Xeon).", "r²SCAN single point with band energies (9 atoms, 375 k-points, bands at 159 k-points): 6 s on 16 vCPUs (AMD EPYC).", "r²SCAN single point with density of states (9 atoms, 135 k-points, 1,080-point k-mesh for the density of states): 40 s on 4 vCPUs (Intel Xeon).", "r²SCAN+SOC single point with density of states (9 atoms, 135 k-points, 1,080-point k-mesh for the density of states): 21 s on 16 vCPUs (Intel Xeon).", "Together these used 23 vCPU-minutes."]}}